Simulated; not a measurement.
{"film": "amorphous Ga–Zn oxide (Ga:Zn = 2:1)", "defect": "an oxygen vacancy", "method": "Plane-wave PAW DFT in VASP 6.6.1, with the potentials In_d, Ga_d_GW, Zn, O and H, at 450 eV, in a periodic amorphous cell of about 72 metal atoms, made self-consistent at the one k-point (¼, ¼, ¼). Each run begins with a rough one in PBEsol, which in a charged cell gives a BRMIX warning, as it starts from neutral atoms. Every run is a single point at a structure that r²SCAN relaxed in our DFT code, in a cell that a learned potential had quenched. A defect's structure is a minimum from a search about one site. It needn't be the lowest there, nor its charge the stable one. The cell has one defect for about 100 O, and a uniform background cancels any charge. Its O are matched to the perfect film's by the least movement, which also names any vacant site, and a distance from the defect is from the nearest of that site and its H. The O K edge is the absorption of X-rays by one O's 1s electron, in the dipole approximation, as the mean of three polarisations. The cell is made self-consistent, without spin, with a whole 1s electron or half of one taken from that O and from the cell, in the meta-GGA r²SCAN or LAK. With that density held, the empty levels are found at four special k-points. A line's energy is its level, plus the cost in total energy of the whole hole in the same functional, plus one constant for each method, which puts crystalline ZnO's highest peak at 537.6 eV, the median of seven published spectra, which span 1.1 eV. Lines are Gaussians, 1 eV wide at half height, and there are no vibrations or excitations of a second electron. Everything is for 528 to 548 eV. The edge is where the cross-section first reaches 0.25 Mb, the mean energy is weighted by it, and a peak is a maximum that stands out by 3% of the highest. An initial-state shift is the depth of r²SCAN's 1s level with no hole, less the mean in the perfect cell. For that, the levels of the half of the atoms that lie furthest from the defect are aligned with the perfect cell's. The O is the hydroxyl's, or at a vacancy the one within 4 Å whose level the vacancy changes most, up or down. It's compared with the O at the same site of the perfect film. A film's spectrum would be the mean over all its O. In, Ga and Zn count as bonded to O within 2.65, 2.35 and 2.5 Å, and to H within 2.45, 2.2 and 2.25, and H to O within 1.3.", "film's_making": "The film is modelled by 8 cubic, periodic and stoichiometric cells of 168 atoms, with no surface and no hydrogen of their own. A learned potential cooled each from a melt, at 10 K/ps from 1,900 to 700 K, at no pressure. r²SCAN relaxed the cells to zero pressure, though a cube keeps a shear stress of about 1 GPa, and aged them: it put a vacancy (neutral, and +2) or a proton at each O, or a hydride beside each metal atom, relaxed, undid that and relaxed again, and kept any form that was over 0.04 eV lower with no O–O or metal–metal bond. A wider search can still find lower ones. A sputtered or ALD film isn't made so, and its structure may differ.", "known_errors": "At three sites in r²SCAN with a whole hole, a 3×3×3 mesh in place of the four k-points changed the cross-section by 1% on average, and moved the edge and peaks by at most 0.1 eV, though a faint peak can come or go. No larger cell was tried, and no second code has repeated a spectrum.", "lab_check": "Six measured peaks of crystalline β-Ga₂O₃, In₂O₃ and Mg(OH)₂ were compared with our nearest ones. On the scale that we had fixed beforehand, from the highest peaks of ZnO and MgO, r²SCAN's with a whole hole were 1.0 eV off on average, or 30% of the peaks' spacing, which misses our bar of 15%. That matched different peaks of MgO, so after seeing the spectra we set the scale here on ZnO alone. On it the miss is 0.5 eV (15%) with a whole hole in either functional, which is no fresh test. Half a hole does as well on the oxides, but gives no separate first peak in the hydroxide. The heights weren't checked, and we found no measured spectrum of a film like these or of a defect.", "series": "O K edges: oxygen vacancies in amorphous Ga–Zn oxide (Ga:Zn = 2:1)", "cell": {"name": "cell 5, site 118", "atoms_with_no_defect": "Ga48 Zn24 O96", "side_Å": 12.79, "film's_density_g/cm³": 5.08}, "charge": "0", "metals_about_the_vacant_site_in_the_perfect_film": "Ga2Zn2", "atoms_within_4_Å_of_the_defect_or_described_below,_by_their_numbers_in_this_cell,_xyz_in_Å": "the vacant site: 0.00 0.00 0.00; Ga 33: -0.92 -0.15 1.33; Ga 29: -1.37 -0.49 -1.04; O 108: 1.20 0.98 -1.85; Zn 54: 0.71 2.34 -0.61; Zn 53: 2.19 -0.53 -1.23; O 99: -0.09 0.82 2.64; Zn 71: 0.83 -2.52 0.80; O 118: 1.39 -2.26 -1.07; O 83: -0.91 -2.04 1.82; O 109: -0.75 -0.83 -2.77; O 156: 2.32 1.52 1.26; O 147: 1.92 -1.40 1.97; O 153: -2.34 -2.04 -0.48; O 96: -2.60 0.53 1.68; O 144: -2.92 0.64 -1.64; Ga 1: 0.20 0.64 -3.37; O 106: 0.35 3.24 1.15; Ga 19: 3.14 -0.09 1.54; O 133: -1.08 3.29 -0.95; Ga 3: 1.18 2.28 2.57; O 146: 3.79 -0.38 -0.19; Zn 61: -1.62 2.01 2.98", "about_this_form": ["The perfect film here is a lower form of the cell, to which the search for this defect led."], "O": "atom 96", "is": "the most changed O within 4 Å", "neighbours_(and_how_many_O_each_metal_has)": "Ga at 1.77 Å (4 O), Ga at 1.85 Å (3 O), Zn at 2.20 Å (5 O)", "from_the_defect_Å": 3.14, "in_the_perfect_film": "Ga at 1.80 Å (4 O), Ga at 1.87 Å (4 O), Ga at 2.07 Å (5 O)", "moved_from_there_Å": 0.88, "initial-state_shift_in_r²SCAN_eV": -0.91, "of_which_the_change_from_the_perfect_film_eV": -0.47, "absorption_in_the_perfect_film": {"cross-section_in_Mb_at_every_0.5_eV_from_528_eV": {"r²SCAN, whole hole": "0.00 0.00 0.00 0.00 0.00 0.00 0.01 0.06 0.14 0.32 0.59 0.81 0.88 0.85 0.75 0.70 0.77 0.83 0.76 0.78 0.87 0.90 0.95 0.88 0.72 0.61 0.56 0.51 0.47 0.42 0.35 0.30 0.27 0.25 0.25 0.27 0.28 0.31 0.36 0.42 0.45", "r²SCAN, half a hole": "0.00 0.00 0.00 0.00 0.00 0.01 0.03 0.06 0.14 0.27 0.45 0.61 0.74 0.81 0.81 0.80 0.84 0.82 0.78 0.83 0.93 1.02 1.12 1.12 1.00 0.93 0.84 0.75 0.66 0.55 0.45 0.39 0.34 0.31 0.30 0.30 0.32 0.37 0.42 0.45 0.48", "LAK, whole hole": "0.00 0.00 0.00 0.00 0.00 0.00 0.02 0.07 0.16 0.35 0.61 0.81 0.87 0.82 0.72 0.71 0.79 0.77 0.70 0.77 0.86 0.87 0.87 0.80 0.66 0.58 0.55 0.50 0.46 0.42 0.34 0.30 0.27 0.25 0.25 0.26 0.27 0.31 0.37 0.42 0.44"}, "peaks_in_eV_(and_Mb)": {"r²SCAN, whole hole": "534.1 (0.88), 536.4 (0.83), 539.0 (0.95)", "r²SCAN, half a hole": "536.1 (0.85), 539.2 (1.14)", "LAK, whole hole": "534.0 (0.87), 536.1 (0.80), 538.9 (0.87)"}, "edge_eV": {"r²SCAN, whole hole": 532.34, "r²SCAN, half a hole": 532.42, "LAK, whole hole": 532.27}, "mean_energy_eV": {"r²SCAN, whole hole": 538.74, "r²SCAN, half a hole": 539.18, "LAK, whole hole": 538.71}}, "absorption_with_the_defect": {"cross-section_in_Mb_at_every_0.5_eV_from_528_eV": {"r²SCAN, whole hole": "0.00 0.00 0.00 0.00 0.00 0.03 0.11 0.24 0.32 0.37 0.49 0.69 0.76 0.66 0.68 0.88 0.94 0.82 0.71 0.72 0.77 0.77 0.72 0.72 0.69 0.61 0.53 0.47 0.44 0.38 0.35 0.36 0.36 0.36 0.36 0.39 0.43 0.45 0.45 0.43 0.42", "r²SCAN, half a hole": "0.00 0.00 0.00 0.00 0.02 0.05 0.12 0.21 0.27 0.35 0.51 0.67 0.68 0.63 0.74 0.90 0.92 0.84 0.80 0.83 0.86 0.90 0.92 0.91 0.87 0.81 0.73 0.67 0.57 0.49 0.46 0.45 0.44 0.41 0.42 0.47 0.50 0.51 0.49 0.48 0.50", "LAK, whole hole": "0.00 0.00 0.00 0.00 0.01 0.05 0.14 0.25 0.31 0.36 0.51 0.72 0.73 0.63 0.73 0.91 0.89 0.76 0.67 0.69 0.72 0.71 0.68 0.68 0.64 0.57 0.51 0.48 0.43 0.35 0.32 0.34 0.36 0.36 0.36 0.40 0.44 0.46 0.45 0.42 0.41"}, "peaks_in_eV_(and_Mb)": {"r²SCAN, whole hole": "533.9 (0.76), 535.8 (0.95), 538.2 (0.78), 546.6 (0.46)", "r²SCAN, half a hole": "533.7 (0.69), 535.8 (0.93), 539.1 (0.92)", "LAK, whole hole": "533.7 (0.76), 535.7 (0.93), 538.1 (0.72), 546.6 (0.46)"}, "edge_eV": {"r²SCAN, whole hole": 531.55, "r²SCAN, half a hole": 531.84, "LAK, whole hole": 531.49}, "mean_energy_eV": {"r²SCAN, whole hole": 538.92, "r²SCAN, half a hole": 539.25, "LAK, whole hole": 538.88}}, "change_from_the_perfect_film_eV": {"edge": {"r²SCAN, whole hole": -0.79, "r²SCAN, half a hole": -0.59, "LAK, whole hole": -0.79}, "mean energy": {"r²SCAN, whole hole": 0.18, "r²SCAN, half a hole": 0.07, "LAK, whole hole": 0.17}}, "run_times": ["r²SCAN ground state, with core levels and field gradients, in VASP, 2 runs (167 to 168 atoms): 752 to 803 s each on 16 vCPUs (AMD EPYC, Intel Xeon).", "r²SCAN single point with a core hole, and its absorption at that density, in VASP, 2 runs (167 to 168 atoms): 1,354 to 1,864 s each on 16 vCPUs (AMD EPYC, Intel Xeon).", "r²SCAN single point with half a core hole, and its absorption at that density, in VASP, 2 runs (167 to 168 atoms): 1,148 to 1,583 s each on 16 vCPUs (Intel Xeon).", "LAK single point with a core hole, and its absorption at that density, in VASP, 2 runs (167 to 168 atoms): 1,710 to 2,691 s each on 16 vCPUs (AMD EPYC).", "LAK ground state, with core levels and field gradients, in VASP, 2 runs (167 to 168 atoms): 388 to 638 s each on 16 vCPUs (AMD EPYC)."]}